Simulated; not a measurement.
{"formula": "LaY9Sc2", "space_group": "P4/mmm", "property": "orbital make-up of the electronic states", "method": {"name": "r²SCAN, with Löwdin's projections of the states", "program": "our DFT code", "known_error": "In our tests on 61 crystals, our DFT code and VASP agreed within 0.05 eV on a centre and 1 point on a share nine times in ten, but another choice of orbitals often changes a share by 10 to 60% of itself, and typically moves a centre by 0.1 eV, or by 0.3 for an early metal's d and 0.7 for a metal's p."}, "notes": ["Our DFT code projects the states on free atoms' orbitals, made orthogonal by Löwdin's method, and our own script averages over energy, so counts and shares are approximate.", "A shell's centre is the mean energy of the middle 80% of its filled states, over all its element's atoms, and its marks are the means around their 10% and 90% points. Its count includes its share of the bonds, so a formally empty shell has one too.", "Energies are from the Fermi level, and states are counted down to −12 eV, or −17 for La 5d, Y 4d and Sc 3d. A shell may have gaps between its marks, so its centre is a mean and needn't be a level. Weight in a distant band can pull a mark far out, and the centre too.", "Densities of states are of both spins, and are converged to about 5%, except beside narrow peaks and in dips. Those at the Fermi level are averaged over about 0.1 eV, so beside a steep edge they take in its tail.", "The rest of the states lies in shells that aren't named, such as most elements' outer s, or in no orbital, as between the atoms. Most metals' empty p shells aren't projected on, so their neighbours' counts and shares take in part of that weight.", "The d shells of La, Y and Sc are wide enough to take in part of the neighbours' states, so their weight in the filled states and at the Fermi level can be too high.", "The f shell of La is empty in the free atom, so its count is mixed in from other states, and its weight in the filled states and at the Fermi level depends much on the projection."], "caution": "The crystal's structure or ground state is in some doubt; see the notes after the results.", "structure": {"cell": {"a": 5.059, "c": 15.195}, "sites": [["La", "1a", 0, 0, 0], ["Y", "1c", 0.5, 0.5, 0], ["Y", "2e", 0, 0.5, 0.5], ["Y", "2h", 0.5, 0.5, 0.3391], ["Y", "4i", 0, 0.5, 0.1769], ["Sc", "2g", 0, 0, 0.3367]], "relaxed_in": "r²SCAN", "starting_structure": "a calculated one from the Alexandria database"}, "values": {"filled_shells": {"La 5d": {"electrons_per_atom": 2.5, "centre_eV": -1.03, "lower_mark_eV": -2.1, "upper_mark_eV": -0.2}, "La 4f": {"electrons_per_atom": 0.1, "centre_eV": -0.48, "lower_mark_eV": -1.3, "upper_mark_eV": -0.1}, "Y 4d": {"electrons_per_atom": 2.1, "centre_eV": -0.99, "lower_mark_eV": -2.1, "upper_mark_eV": -0.2}, "Sc 3d": {"electrons_per_atom": 1.6, "centre_eV": -0.85, "lower_mark_eV": -1.9, "upper_mark_eV": -0.2}}, "states_at_the_fermi_level_per_eV_per_atom": 1.18, "mean_states_per_eV_per_atom_in_ranges_from_the_fermi_level": {"−1.5 to 0 eV": 1.19, "−0.3 to 0 eV": 1.14, "0 to 0.3 eV": 1.28, "0 to 1.5 eV": 1.62}, "shares_at_the_fermi_level_percent": {"Y 4d": 65, "Sc 3d": 14, "La 5d": 10, "La 4f": 1, "the rest": 11}, "states_at_the_fermi_level_per_eV_per_atom_of_its_element": {"La 5d": 1.35, "La 4f": 0.15, "Y 4d": 1.02, "Sc 3d": 1.02}}, "ground_state": {"method": "r²SCAN", "program": "our DFT code", "energy_above_hull_meV_per_atom": 76, "magnetic_order": "antiferromagnetic"}, "notes_on_the_results": {"notes": ["Within 1.5 eV of the Fermi level the density of states, per eV and atom and averaged over about 0.1 eV, is highest (2.12) at +1.00 eV. Within 1.5 eV of the Fermi level it is lowest (0.88) at −1.35 eV.", "The remaining notes are on the crystal's structure and ground state.", "DFT often gives a metal weak moments that the real one lacks, so this one's may not be real.", "In its magnetic order, a distortion shifts atoms by up to 0.02 Å, which is averaged out in the structure that is given."]}, "run_times": {"this_property": ["Our DFT code, r²SCAN single point with density of states (24 atoms, 75 k-points, 405-point k-mesh for the density of states, spin-polarised): 21 min on 16 vCPUs (AMD EPYC)."]}}